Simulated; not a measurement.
{"formula": "Li2GeO3", "space_group": "Cmc2_1", "property": "point defect", "of": {"defect": "interstitial Ge"}, "method": {"name": "HSE06 supercell at one k-point, with the atoms held where r²SCAN left them after a search in PBEsol, and corrected for its size", "program": "VASP 6.6.1, with our DFT code for the band gap and the permittivities, and pydefect 0.10.1 for the correction"}, "notes": ["Charges from +4 to 0 were calculated, in a supercell of 72 atoms whose images lie 9.6 Å apart. There, at one mean-value k-point, away from Γ, VASP relaxed 40 defect structures with PBEsol, and then, with r²SCAN, the best at each charge that the defect held. A relaxation stops, often at its first step in the second functional, once it is predicted to gain under 4 meV more in the first or 8 meV in the second, and that gain is counted. One that runs out of steps may have up to 50 meV left. The size correction (after Kumagai and Oba) uses a static permittivity of 5.8 to 7.5 by axis.", "Only its likeliest places were calculated, so a lower one may have been missed. Only the nearest neighbours are listed, so longer bonds may be left out.", "Each charge's spin was chosen at a k-point that splits degenerate levels, and in PBEsol unless another came close there, so a higher one may be the true one.", "The remaining notes are on the crystal's structure and ground state.", "The gap in r²SCAN is typically 20 to 30% too narrow, by our tests."], "caution": "Some of these results are doubtful; see the notes after them.", "structure": {"cell": {"a": 9.583, "b": 5.449, "c": 4.852}, "sites": [["Li", "8b", 0.1755, 0.158, 0], ["Ge", "4a", 0, 0.3209, 0.4912], ["O", "4a", 0, 0.3655, 0.8621], ["O", "8b", 0.1532, 0.1813, 0.3974]], "relaxed_in": "r²SCAN", "starting_structure": "a measured one from the Crystallography Open Database"}, "values": {"host_band_gap_eV": 5.67, "stable_charges": [4, 2, 0], "further_charges_may_be_stable": true, "transition_levels": [{"charges": "+4/+2", "above_valence_band_eV": 1.69, "below_conduction_band_eV": 3.98}, {"charges": "+2/0", "above_valence_band_eV": 4.03, "below_conduction_band_eV": 1.64}]}, "ground_state": {"method": "r²SCAN", "program": "our DFT code", "energy_above_hull_meV_per_atom": 5, "magnetic_order": "none"}, "notes_on_the_results": {"notes": ["VASP then ran HSE06 on nine of the defect's structures and on the perfect cell, with the atoms held. Those are the states that were stable in r²SCAN or might become so, and the hybrid hasn't tested any other charge. The valence-band top is the perfect cell's highest level, moved by r²SCAN's step from its k-point to the true top, and the gap of 5.7 eV is HSE06's by our DFT code.", "As the Fermi level rises through the gap, the defect's charge goes from +4 to +2, then 0. (+4/+2) lies 1.69 eV above the valence-band top and 3.98 eV below the conduction-band bottom. It takes more than one electron at once (negative U), and there the charge +3 lies 0.23 eV higher. (+2/0) lies 4.03 eV above the valence-band top and 1.64 eV below the conduction-band bottom. It takes more than one electron at once (negative U), and there the charge +1 lies 1.03 eV higher. No negative state was found to be stable in the gap.", "At a charge of +2, it has 3 O at 1.92 to 1.98 Å, and one Li atom has moved 2.5 Å away from it. At a charge of 0, it has 3 O at 1.85 to 1.95 Å, and one Li atom has moved 1.3 Å away from it. At a charge of +4, it has 4 O at 1.76 to 1.85 Å, and one Li atom has moved 2.7 Å away from it.", "Where this defect's charge is +3 or +1, an atom has left its site, or a carrier lies some way off, so the defect has no clear centre. The size correction's point charge is then put at whichever of several places, among the defect's parts, makes the correction largest. One point charge describes so extended a defect only roughly, so those energies and their levels are less sure.", "No run was made at a negative charge, since the search stops where PBEsol shows no level of the defect's own for more electrons, so such a state isn't ruled out. At charges of +4, +2 and 0, twelve of the structures began with this Ge exchanged with a nearby Li. Low-lying results were relaxed at neighbouring charges too. The promising ones were relaxed with r²SCAN too, and were to count only where they lay over 0.05 eV below the best other structure. In VASP's runs with r²SCAN, those led to a lower structure than the rest of the search did, by 1.15 eV at +4, 0.46 eV at +3 and 0.43 eV at +2. At +3, +2, +1 and 0 the hybrid was run both on the best of those structures and on the best other one, and took the lower by its own energies. At +1 that is the first of the two, which isn't r²SCAN's choice. At +4, +3, +2 and +1 this Ge has taken the place of one Li, and lies 0.10 to 0.47 Å from that site. So the defect is there really Ge on Li's site, with an interstitial Li 2.57 to 2.69 Å away. At +4 that Li has 4 O at 1.83 to 2.16 Å and 1 Li at 2.18 Å. No barrier between the forms was calculated, so a higher one may persist, with other levels. Not every stable charge has that form, and a level between two forms holds only in equilibrium, since the atoms have to change places. At +1 a structure with this Ge on Li's site and one with it sharing Li's site are about equally low, so which of them the defect takes is uncertain. At 0 a structure with this Ge on Li's site and one with it sharing Li's site are about equally low, so which of them the defect takes is uncertain. Once this Ge has the site of one Li, and that atom lies about 3.3 Å away or more, the two are taken as separate defects, and aren't counted here. In PBEsol such a pair lies below the structure that is counted, by about 0.1 eV at +2, with the Li 4.8 Å away, and 0.2 eV at 0, with the Li 4.9 Å away. So there, and perhaps at other charges, the defect is only metastable. Once it has parted, its energies, levels and stable charges would be those two defects', and not these.", "HSE06 often makes so wide a gap too narrow, by a few tenths of an eV or, in the widest, by over 2 eV, so levels may lie further from one edge or both than is given, and one just inside the true gap may be missed.", "The remaining notes are on the crystal's structure and ground state.", "The crystal lies 5 meV per atom above another structure of this formula, one built by analogy with a form of Li₂SnO₃, in space group C2/c."], "on_the_method": {"known_error": "This sort of defect wasn't checked systematically, but donors' levels deeper than 0.1 eV were 0.3 eV from measured ones on average, and anion vacancies' 0.5 eV."}}, "run_times": {"this_property": ["Our DFT code, r²SCAN single point (12 atoms, 96 k-points): 5 s on 4 vCPUs (Intel Xeon 6975P-C).", "Our DFT code, HSE06 single point with band energies (12 atoms, 48 k-points, bands at 3 k-points): 31 s on 16 vCPUs (AMD EPYC).", "Our DFT code, r²SCAN single point with band energies (12 atoms, 162 k-points, bands at 4 k-points): 13 s on 4 vCPUs (AMD EPYC).", "Our DFT code, r²SCAN DFPT Γ-point phonons, permittivity and Born charges with their ground state (12 atoms, 96 k-points, further k-points of its own for the field's response): 35 s on 4 vCPUs (AMD EPYC 9R45).", "pydefect, finite-size charge corrections, 44 runs: 2 to 5 s each on 4 vCPUs, summing to 2.0 min.", "Its runs, timed or not, include those on the perfect crystal, and the semilocal search for the defect's structures."]}}